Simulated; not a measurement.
{"formula": "CdSb2F12", "space_group": "P-1", "property": "refractive index and optical absorption", "method": {"name": "r²SCAN+rVV10 by independent particles, moved to HSE06's gap, without excitons, local fields, phonons or spin–orbit coupling", "program": "dft", "known_error": "In our tests on 54 crystals with direct gaps over 1.2 eV, it missed the refractive index measured below the gap by 3% on average, while Abbe numbers were about a quarter too high, and absorption near the edge was often only half the measured."}, "notes": ["Local fields would lower the index and the absorption most for light polarised perpendicular to its layers. In our tests on four layered semiconductors, that index less the one within the layers was 0.2 to 0.6 too high, so a large birefringence may be half the real one, and a small one many times too small or of the wrong sign. If p, d or f levels of Sb form a band edge, spin–orbit coupling mixes them, which can brighten a weak or forbidden transition, though not one that parity forbids, and can shrink the spread between polarisations.", "The onsets rest on HSE06's gap, which is too narrow in such halides, and leave out excitons, which lower a real edge and so take back part of that error. In our tests on five, that gap lay from 1.5 eV under the measured edge of absorption to 0.3 above it.", "The remaining notes are on the crystal's structure and ground state.", "The gap of a halide in r²SCAN+rVV10 is typically 25 to 35% too narrow, by our tests."], "structure": {"cell": {"a": 5.02, "b": 5.552, "c": 8.598, "alpha": 105.06, "beta": 90.46, "gamma": 115.78}, "sites": [["Cd", "1a", 0, 0, 0], ["Sb", "2i", 0.2361, 0.4804, 0.7272], ["F", "2i", 0.1725, 0.7433, 0.2831], ["F", "2i", 0.1953, 0.7279, 0.6299], ["F", "2i", 0.2208, 0.7225, 0.9341], ["F", "2i", 0.2983, 0.2719, 0.861], ["F", "2i", 0.2939, 0.2563, 0.5434], ["F", "2i", 0.3383, 0.285, 0.2174]], "relaxed_in": "r²SCAN+rVV10", "starting_structure": "a guess, made by putting other elements into another crystal's structure, and relaxing or resizing it with learned potentials"}, "values": {"refractive_index_at_long_wavelengths": 1.48, "electronic_permittivity": 2.19, "refractive_index_at_589_nm": 1.49, "birefringence_at_long_wavelengths": 0.006, "birefringence_at_589_nm": 0.006, "abbe_number": 76, "onset_of_direct_absorption_at_1_per_μm_eV": 6.72, "onset_above_band_gap_eV": 0.19, "onset_of_direct_absorption_at_10_per_μm_eV": 7.46, "direct_absorption_at_589_nm_per_μm": 0, "efficiency_of_an_ideal_solar_cell_0.5_μm_thick_by_direct_absorption_percent": 0.0}, "ground_state": {"method": "r²SCAN+rVV10", "program": "dft", "energy_above_hull_meV_per_atom": 0, "magnetic_order": "none"}, "notes_on_the_results": {"notes": ["Every transition is moved up by 1.52 eV, which makes the least direct gap 6.57 eV, as in HSE06. The band gap in HSE06 is 6.53 eV, and without phonons nothing is absorbed between the two.", "The transition across r²SCAN+rVV10's least direct gap, at Γ, is weak: its Kane energy 2|p|²/m is 0.29 eV, as a mean over polarisations. That is summed over the 2 transitions within about 0.03 eV of the lowest. The first transition at that point whose mean Kane energy is 1 eV or more lies 0.23 eV higher.", "Some polarisation reaches 1 per μm at 6.61 eV, and at 6.79 eV all of them do, a spread of 0.17 eV. The first polarisation lies at 53° from a and the last at 32° from b, 84° apart.", "Up to 14 eV, the mean ε₂, smoothed by 0.1 eV, has peaks of 1.3 at 8.9 eV, 1.3 at 11.4 eV and 1.7 at 12.1 eV."]}, "run_times": {"this_property": ["HSE06 single point with band energies (15 atoms, 32 k-points, bands at 5 k-points): 15 s on 16 vCPUs (Intel Xeon).", "r²SCAN+rVV10 single point with independent-particle optics (15 atoms, 90 k-points, 112 bands, k·p interpolation between the k-points): 28 s on 16 vCPUs (Intel Xeon).", "r²SCAN+rVV10 single point with independent-particle optics (15 atoms, 90 k-points, 1 k-point for the optics, 29 empty bands): 8 s on 16 vCPUs (AMD EPYC).", "Together these used 14 vCPU-minutes."]}}